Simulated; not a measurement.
{"formula": "FrLiCdTe2", "space_group": "I-4m2", "property": "refractive index and optical absorption", "method": {"name": "r²SCAN with spin–orbit coupling, by independent particles, with the shift that would give HSE06's gap without the coupling, and without excitons, local fields or phonons", "program": "dft", "known_error": "In our tests it missed 15 measured gaps of compounds of Tl, Pb or Bi by 0.4 eV on average, mostly too low, and eight refractive indices were 4% too high."}, "notes": ["Each transition is smeared by 0.1 eV, which limits how well an onset is placed.", "The onsets share the error of HSE06's gap. In our tests on 150 semiconductors to which it gave 1 to 4 eV, HSE06 missed the measured gap by 0.3 eV on average, and was up to about 1 eV too narrow in ionic ones.", "The remaining notes are on the crystal's structure and ground state.", "Nearly all the compounds of Fr from which the hull is built are copies of like elements' compounds, so a missing competing phase is likelier than usual.", "The gap in r²SCAN+rVV10 is typically 20 to 30% too narrow, by our tests.", "With spin–orbit coupling a gap in r²SCAN+rVV10 is usually too narrow, so it needn't be nearer the real one than the gap without."], "caution": "Some of these results are doubtful; see the notes after them.", "values": {"refractive_index_at_long_wavelengths": 2.4, "electronic_permittivity": 5.74, "refractive_index_at_589_nm": 2.67, "refractive_index_at_589_nm_by_polarisation": {"across c": 2.69, "along c": 2.64}, "birefringence_at_long_wavelengths": 0.032, "birefringence_at_589_nm": 0.046, "abbe_number": null, "onset_of_direct_absorption_at_1_per_μm_eV": 2.05, "onset_above_band_gap_eV": 0.07, "onset_of_direct_absorption_at_10_per_μm_eV": 3.03, "direct_absorption_at_589_nm_per_μm": 1.5, "efficiency_of_an_ideal_solar_cell_0.5_μm_thick_by_direct_absorption_percent": 20.5}, "structure": {"cell": {"a": 4.649, "c": 15.787}, "sites": [["Fr", "2a", 0, 0, 0], ["Li", "2c", 0, 0.5, 0.25], ["Cd", "2d", 0, 0.5, 0.75], ["Te", "4e", 0, 0, 0.3551]], "relaxed_in": "r²SCAN+rVV10", "starting_structure": "a guess, made by putting other elements into another crystal's structure, with its cell estimated from like compounds, by learned potentials and a fit to DFT's volumes"}, "ground_state": {"method": "r²SCAN+rVV10", "program": "dft", "energy_above_hull_meV_per_atom": 0, "magnetic_order": "none"}, "notes_on_the_results": {"notes": ["Every transition is moved up by 0.29 eV, which without the coupling would make the least direct gap 2.26 eV, as in HSE06. The coupling narrows r²SCAN's least direct gap by 0.28 eV, to 1.69 eV, which the shift makes 1.98 eV. It narrows r²SCAN's band gap by 0.28 eV, and the same change turns the 2.26 eV in HSE06 into 1.98 eV.", "The polarisations' onsets lie close together: their spread, from where one reaches 1 per μm to where all do, is 0.03 eV.", "Up to 9 eV, the mean ε₂, smoothed by 0.1 eV, has a peak of 9.5 at 5.5 eV.", "Light of 589 nm lies above the direct gap, so the index there is the real part of a complex one, which we haven't tested and which can change fast with the wavelength. The mean index rises by 0.1403 from 656 to 486 nm, for an Abbe number of 11.9, which doesn't count, since the crystal absorbs at or near those wavelengths.", "Sunlight (AM1.5G) offers 15.0 mA/cm² above the band gap of 1.98 eV, of which a film 500 nm thick on a mirror, with no reflection at its front, absorbs 13.3. With only the radiative loss of a perfect absorber with that gap, a film's efficiency would be 20.5%.", "Without the coupling, by the same functional and shift, absorption would reach 1 per μm at 2.30 eV, which is 0.04 eV above its band gap of 2.26 eV; the index at 589 nm would be 2.62; a film's efficiency would be 15.8%."]}, "run_times": {"this_property": ["r²SCAN single point, 2 runs (5 atoms): 6 s (75 k-points) and 13 s (243 k-points) on 4 vCPUs (Intel Xeon).", "r²SCAN single point with band energies, 2 runs (5 atoms, 75 k-points): 8 s (bands at 3 k-points) and 15 s (bands at 54 k-points) on 4 vCPUs (Intel Xeon).", "HSE06 single point with band energies (5 atoms, 75 k-points, bands at 2 k-points): 19 s on 16 vCPUs (Intel Xeon).", "r²SCAN+SOC single point with band energies (5 atoms, 75 k-points, with a search for the band edges over many further k-points): 59 s on 16 vCPUs (Intel Xeon).", "r²SCAN+SOC single point with independent-particle optics (5 atoms, 147 k-points, 18,375-point k-mesh for the optics, 60 empty bands): 24 min on 32 vCPUs (Intel Xeon).", "r²SCAN single point with independent-particle optics (5 atoms, 147 k-points, 18,375-point k-mesh for the optics, 30 empty bands): 11 min on 16 vCPUs (Intel Xeon).", "r²SCAN single point with independent-particle optics (5 atoms, 100 k-points, 30 empty bands, k·p interpolation between the k-points): 52 s on 4 vCPUs (AMD EPYC).", "Together these used 16 vCPU-hours."]}}